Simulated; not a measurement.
{"formula": "MgCuIn2", "space_group": "P4mm", "property": "optical response and colour of a metal", "method": {"name": "r²SCAN", "program": "dft", "known_error": "In our tests on 21 metals, its reflectance near 633 nm missed the measured one by 4 percentage points in the median, but by 19 to 28 in copper, TiN and AuAl₂, and in an earlier test by 38 in VN."}, "notes": ["The spectrum is that of independent particles, without local fields or spin–orbit coupling. The free electrons' damping isn't calculated, but taken as 0.1 eV. The transitions between bands are smeared by 0.1 eV, and their lifetimes, which would smooth peaks and dips, are left out.", "A reflectance is a flat surface's at normal incidence, and the colour is that of its mirror reflection in daylight. They and ε are means over polarisations. The film is free-standing and has that mean ε, and the sunlight is AM1.5G. The sphere is far smaller than the wavelength, and a value for a range is a mean over photon energy.", "r²SCAN puts the filled d bands of Cu too high, so any transitions from them begin too low, in a true metal by some tenths of an eV.", "The lowest plasmon is taken as the first energy at which ε₁ rises through zero with an ε₂ under 2, or under 5 if that zero is sharp. The strongest peak of energy loss can lie far higher. Over 8 eV ε₁ often grazes zero, so the plasmon can be many eV wide, and another zero could have counted. Its energy hasn't been tested against measurement."], "caution": "The crystal's structure or ground state is in some doubt; see the notes after the results.", "structure": {"cell": {"a": 3.111, "c": 8.393}, "sites": [["Mg", "1a", 0, 0, 0], ["Cu", "1b", 0.5, 0.5, 0.1923], ["In", "1a", 0, 0, 0.3976], ["In", "1b", 0.5, 0.5, 0.7159]], "relaxed_in": "r²SCAN", "starting_structure": "a calculated one from the Alexandria database"}, "values": {"unscreened_plasma_energy_of_free_electrons_eV": 8.91, "least_unscreened_plasma_energy_over_polarisations_eV": 8.34, "polarisation_of_plasmon_and_onset": "none, as they are those of the mean ε", "lowest_plasmon_eV": 11.5, "interband_onset_eV": null, "reflectance_percent": {"450 nm": 85, "550 nm": 87, "633 nm": 88, "650 nm": 88}, "permittivity_at_633_nm": {"ε1": -35, "ε2": 16}, "interband_ε2": {"0.5 eV": 63, "0.75 eV": 78, "1 eV": 43, "1.25 eV": 39, "1.5 eV": 33, "2 eV": 14, "3 eV": 5.3, "5 eV": 2.0}, "plasmonic_quality_−ε1/ε2_at_633_nm": 2.2, "colour_CIELAB": {"L*": 95, "a*": 0, "b*": 1, "C*": 1}, "sunlight_absorbed_by_an_opaque_piece_percent": 13, "daylight_through_a_10_nm_film_percent": 18, "width_of_hyperbolic_range_eV": 0.0, "absorption_of_a_small_sphere_in_water_um2_per_um3": {"400 to 700 nm": 6.1, "700 to 1350 nm": 1.3}, "mean_interband_ε2_from_800_to_2500_nm": 54}, "ground_state": {"method": "r²SCAN", "program": "dft", "energy_above_hull_meV_per_atom": 116, "magnetic_order": "none"}, "notes_on_the_results": {"notes": ["The free electrons' plasma energy is 8.91 eV (9.2 across c and 8.3 along c). With the transitions between bands, the lowest plasmon lies at 11.50 eV, where the mean ε₁ rises through zero and ε₂, with the free electrons' part, is 0.35.", "Up to 8 eV, the mean ε₂ of the transitions between bands has a local peak of 98 at 0.6 eV. It is already over 1 at 0.3 eV, the lowest energy that is looked at, so no onset is given. A clear window, in which it stays under 1 just above the plasmon, is looked for only where the plasmon lies under 5 eV.", "The absorption of a small sphere of it in water has no strong, clear peak between 0.5 and 5 eV, but rises to 148 μm² per μm³ by 5 eV. The sphere's plasmon needs ε₁ near −3.5 and a small ε₂.", "The remaining notes are on the crystal's structure and ground state.", "Another structure of this formula, one built by analogy in space group Cmcm, lies 95 meV per atom below the crystal."]}, "run_times": {"this_property": ["r²SCAN single point with independent-particle optics (4 atoms, 726 k-points, 363-point k-mesh for the optics, 53 bands, k·p interpolation between the k-points): 68 s on 4 vCPUs (Intel Xeon)."]}}